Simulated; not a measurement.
{"formula": "NH4V3O8", "space_group": "P2_1/m", "property": "refractive index and optical absorption", "method": {"name": "r²SCAN+rVV10 by independent particles, moved to HSE06's gap, without excitons, local fields, phonons or spin–orbit coupling", "program": "dft", "known_error": "In our tests on 54 crystals with direct gaps over 1.2 eV, it missed the refractive index measured below the gap by 3% on average, while Abbe numbers were about a quarter too high, and absorption near the edge was often only half the measured."}, "notes": ["Local fields would lower the index and the absorption most for light polarised perpendicular to its layers. In our tests on four layered semiconductors, that index less the one within the layers was 0.2 to 0.6 too high, so a large birefringence may be half the real one, and a small one many times too small or of the wrong sign.", "The onsets share the error of HSE06's gap. In our tests on 25 oxides of early transition metals to which it gave 2 to 4 eV, HSE06 missed the measured gap, mostly an edge of absorption, by 0.4 eV on average, and was usually too wide.", "Coordinates of k are in the reciprocal axes of the conventional cell.", "The remaining notes are on the crystal's structure and ground state.", "In our tests on thirteen oxides of pentavalent V, the gap in r²SCAN was from 13% narrower than the measured one to 30% wider, and more often wider."], "structure": {"cell": {"a": 4.939, "b": 8.388, "c": 7.86, "beta": 98.58}, "sites": [["N", "2e", 0.0881, 0.25, 0.4219], ["H", "2e", 0.167, 0.25, 0.5514], ["H", "2e", 0.2516, 0.25, 0.3561], ["H", "4f", 0.0332, 0.6522, 0.6105], ["V", "2e", 0.0671, 0.25, 0.9258], ["V", "4f", 0.4498, 0.5536, 0.1838], ["O", "2e", 0.3985, 0.25, 0.7455], ["O", "2e", 0.8722, 0.25, 0.0695], ["O", "4f", 0.1256, 0.5993, 0.2302], ["O", "4f", 0.3156, 0.0882, 0.9963], ["O", "4f", 0.4105, 0.5649, 0.6702]], "relaxed_in": "r²SCAN+rVV10", "starting_structure": "a measured one from the Crystallography Open Database"}, "values": {"refractive_index_at_long_wavelengths": 2.15, "electronic_permittivity": 4.61, "refractive_index_at_589_nm": 2.24, "refractive_index_at_589_nm_by_polarisation": {"at 7° from c": 2.1, "along b": 2.28, "nearly perpendicular to the bc plane": 2.34}, "birefringence_at_long_wavelengths": 0.185, "birefringence_at_589_nm": 0.236, "abbe_number": 16, "onset_of_direct_absorption_at_1_per_μm_eV": 3.61, "onset_above_band_gap_eV": 0.16, "onset_of_direct_absorption_at_10_per_μm_eV": 3.72, "direct_absorption_at_589_nm_per_μm": 0, "efficiency_of_an_ideal_solar_cell_0.5_μm_thick_by_direct_absorption_percent": 0.8}, "ground_state": {"method": "r²SCAN+rVV10", "program": "dft", "energy_above_hull_meV_per_atom": 24, "magnetic_order": "none"}, "notes_on_the_results": {"notes": ["Every transition is moved up by 1.17 eV, which makes the least direct gap 3.61 eV, as in HSE06. The band gap in HSE06 is 3.45 eV, and without phonons nothing is absorbed between the two.", "The transition across r²SCAN+rVV10's least direct gap, at a point near k = (0.39, 0, −0.2), is weak: its Kane energy 2|p|²/m is 0.11 eV, as a mean over polarisations. The first transition at that point whose mean Kane energy is 1 eV or more lies 1.72 eV higher.", "Some polarisation reaches 1 per μm at 3.61 eV, and at 4.06 eV all of them do, a spread of 0.45 eV. The first polarisation lies along b and the last at 15° from c, 90° apart.", "Up to 11 eV, the mean ε₂, smoothed by 0.1 eV, has peaks of 6.0 at 6.2 eV and 6.1 at 8.3 eV."]}, "run_times": {"this_property": ["HSE06 single point with band energies (32 atoms, 36 k-points, bands at 7 k-points): 53 s on 16 vCPUs (AMD EPYC).", "r²SCAN+rVV10 single point with independent-particle optics, 2 runs (32 atoms, 60 k-points): 21 s (1 k-point for the optics, 72 empty bands) and 3.4 min (108 empty bands, k·p interpolation between the k-points) on 16 vCPUs (AMD EPYC).", "Together these used 74 vCPU-minutes."]}}